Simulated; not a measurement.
{"formula": "Pd4Cu3Si", "space_group": "I4/mmm", "property": "electric field gradients and quadrupole couplings", "method": {"name": "r²SCAN", "program": "our DFT code", "known_error": "In our tests on 74 crystals, 83 quadrupole couplings of various elements lay typically 10% from the measured ones, and within 25% four times in five, though small ones can be far off."}, "notes": ["The gradients are for atoms at rest. Vzz is the tensor's principal value of largest size. A coupling is the size of eQVzz/h, for the isotope's tabulated quadrupole moment Q (Stone, IAEA, INDC(NDS)-0833, 2021). A site's number counts its element's sites in the structure's order.", "The gradient at Pd is what is left of large parts that cancel. In our repeats of gradients over 0.3 × 10²¹ V/m² that passed our other checks, our DFT code's and VASP's sizes differed by over a quarter at 3 of 36 sites of Pd and 12 of 55 of Pt."], "caution": "Some of these results are doubtful; see the notes after them.", "structure": {"cell": {"a": 4.254, "c": 11.627}, "sites": [["Pd", "8g", 0, 0.5, 0.1209], ["Cu", "2a", 0, 0, 0], ["Cu", "4e", 0, 0, 0.2484], ["Si", "2b", 0, 0, 0.5]], "relaxed_in": "r²SCAN", "starting_structure": "a calculated one from the Alexandria database"}, "values": {"sites": {"Pd": {"Vzz_1e21_V_per_m2": 3.84, "asymmetry": 0.59, "isotope": "105Pd", "quadrupole_coupling_size_MHz": 61.2, "highest_NQR_line_MHz": 17.3}, "Cu1": {"Vzz_1e21_V_per_m2": -1.35, "asymmetry": 0.0, "Vzz_axis": "along c", "isotope": "63Cu", "quadrupole_coupling_size_MHz": 7.21, "highest_NQR_line_MHz": 3.6}, "Cu2": {"Vzz_1e21_V_per_m2": 1.06, "asymmetry": 0.0, "Vzz_axis": "along c (towards a neighbouring Cu)", "isotope": "63Cu", "quadrupole_coupling_size_MHz": 5.64, "highest_NQR_line_MHz": 2.82}, "Si": {"Vzz_1e21_V_per_m2": 0.66, "asymmetry": 0.0}}}, "ground_state": {"method": "r²SCAN", "program": "our DFT code", "energy_above_hull_meV_per_atom": 31, "magnetic_order": "none"}, "notes_on_the_results": {"notes": ["By Löwdin's projections, Cu1's d orbitals hold 9.78 electrons, and dxy + dx²−y² − (dxz + dyz)/2 − dz² is −0.02, with z along the axis of Vzz; Cu2's d orbitals hold 9.79 electrons, and dxy + dx²−y² − (dxz + dyz)/2 − dz² is +0.02, with z along the axis of Vzz. These counts move charge from anions to cations, so they compare only between sites with like neighbours, and to about 0.03 electron. A positive imbalance makes Vzz more positive, but uneven p orbitals, which aren't counted, often outweigh it.", "At Pd and Si, a coarser mesh of k-points may change the gradient by up to a quarter, or by 0.04 × 10²¹ V/m² where it is small."]}, "run_times": {"this_property": ["Our DFT code, r²SCAN single point with electric field gradients (8 atoms, 4,000 k-points): 17 s on 16 vCPUs (AMD EPYC).", "Our DFT code, r²SCAN single point with electric field gradients (8 atoms, 1,944 k-points): 33 s on 4 vCPUs (AMD EPYC).", "Our DFT code, r²SCAN single point (8 atoms, 864 k-points): 22 s on 4 vCPUs (AMD EPYC).", "Together these used 8.2 vCPU-minutes."]}}